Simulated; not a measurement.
{"formula": "ScVO4", "space_group": "I4_1/amd", "property": "spin–orbit splittings at the band edges", "method": {"name": "r²SCAN with spin–orbit coupling", "program": "dft", "known_error": "In our tests on 11 semiconductors with no atom heavier than tellurium, r²SCAN's split-off energies were typically 5% under the measured ones (in Carrier and Wei, arXiv:cond-mat/0403409), while its gaps are usually too narrow, and its spin splittings have had only one test against measurement (Sakano et al., arXiv:1205.3005)."}, "notes": ["The bands, and so the gap, were made self-consistent with spin–orbit coupling, with no atom moved.", "The crystal has an inversion, which with time reversal keeps every level twofold, so no band's spins are split.", "The remaining notes are on the crystal's structure and ground state.", "In our tests on thirteen oxides of pentavalent V, the gap in r²SCAN was from 13% narrower than the measured one to 30% wider, and more often wider."], "values": {"r²SCAN_gap_without_the_coupling_eV": 3.02, "r²SCAN_gap_with_the_coupling_eV": 3.02, "valence_top_at": "Γ", "conduction_bottom_at": "Γ", "valence_spin_splitting_meV": 0, "valence_spin_splitting_coefficient_α_eV_Å": 0, "conduction_spin_splitting_meV": 0, "conduction_spin_splitting_coefficient_α_eV_Å": 0}, "measured": ["Measured: optical gap 3.49 eV (77 K, lowest band of the luminescence excitation spectrum)."], "structure": {"origin_choice": 2, "cell": {"a": 6.78, "c": 6.118}, "sites": [["Sc", "4a", 0, 0.75, 0.125], ["V", "4b", 0, 0.25, 0.375], ["O", "16h", 0, 0.0571, 0.197]], "relaxed_in": "r²SCAN", "starting_structure": "a measured one from the Crystallography Open Database"}, "ground_state": {"method": "r²SCAN", "program": "dft", "energy_above_hull_meV_per_atom": 0, "magnetic_order": "none"}, "notes_on_the_results": {"notes": ["Without the coupling, neither edge is a threefold level that lies clear of the other bands, so no split-off energy is given."]}, "run_times": {"this_property": ["r²SCAN+SOC single point with band energies (12 atoms, 4×4×4 k-mesh, with a search for the band edges): 32 s on 16 vCPUs (Intel Xeon)."]}}